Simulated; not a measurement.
{"formula": "FeInUSe3", "space_group": "Cmcm", "property": "band gap", "method": {"name": "HSE06, without phonons or spin–orbit coupling", "program": "dft", "known_error": "In our tests HSE06 and r²SCAN disagreed on which magnets are half-metals, as on Co₂MnSi and Co₂FeSi, and we have no test of one spin's gap against measurement."}, "notes": ["HSE06 exaggerates a metal's splitting of the spins, and can make a half-metal of one that really has no such gap, or no moments.", "The calculation keeps the crystal's symmetry, so it could miss a gap that needs orbitals or charges to order, or atoms to pair.", "The remaining notes are on the crystal's structure and ground state.", "A partly filled 5f shell has several states in r²SCAN, and a calculation can end in one that is up to 0.1 eV per atom above the lowest, with another gap and another ranking of the magnetic orders. In our tests, r²SCAN's volumes for metals with moments on uranium ran from 4% too small to 7% too large.", "DFT can miss strong correlation in the 5f bands of uranium, so the real states at the Fermi level may be quite different.", "Without a U, r²SCAN+rVV10 can turn an insulating sulfide or selenide with moments into a metal, as r²SCAN did GaV₄S₈ in our tests, though most such metals had no gap in HSE06 either.", "r²SCAN+rVV10 can give a metal moments that are too large, or that the real one lacks, and can choose the wrong order.", "r²SCAN puts the magnetic metals Cr, Fe and Co too low in energy beside many of their compounds, so this crystal's energy above the hull may be too high."], "caution": "The crystal's structure or ground state is in some doubt; see the notes after the results.", "values": {"band_gap_eV": 0.0, "gap_of_one_spin_eV": 2.26}, "structure": {"cell": {"a": 3.939, "b": 14.767, "c": 10.581}, "sites": [["Fe", "4c", 0, 0.4657, 0.25], ["In", "4c", 0, 0.7528, 0.25], ["U", "4a", 0, 0, 0], ["Se", "4c", 0, 0.0701, 0.25], ["Se", "8f", 0, 0.3666, 0.0668]], "relaxed_in": "r²SCAN+rVV10", "starting_structure": "a calculated one from the Alexandria database"}, "ground_state": {"method": "r²SCAN+rVV10", "program": "dft", "energy_above_hull_meV_per_atom": 119, "band_gap_eV": 0.0, "band_gap_with_spin_orbit_eV": 0.0, "magnetic_order": "ferrimagnetic", "kind_of_order_is_decided_in_this_method": false}, "notes_on_the_results": {"notes": ["It is a half-metal in HSE06: the majority spin has a gap of 2.26 eV, with the Fermi level about 1.0 eV above the gap's lower edge.", "In r²SCAN+rVV10 it is a half-metal too.", "The remaining notes are on the crystal's structure and ground state.", "The ground state's moments on uranium are the spins alone, without the orbital moments that spin–orbit coupling brings. The real moments on uranium, and their order, may be quite different, and in many such metals they vanish.", "The magnetic order is undecided, since the lowest states are too close to rank with confidence."]}, "run_times": {"this_property": ["HSE06 single point with band energies (12 atoms, 81 k-points, bands at 11 k-points, spin-polarised): 31 min on 16 vCPUs (Intel Xeon).", "HSE06 single point with band energies, 2 runs (12 atoms, 81 k-points, bands at 11 k-points, spin-polarised): 11 to 49 min each on 32 vCPUs (Intel Xeon).", "PBEsol+U single point, 3 runs (12 atoms, 10 k-points, spin-polarised): 22 to 33 s each on 4 vCPUs (Intel Xeon), summing to 77 s.", "PBEsol+U search for the lowest filling of the orbitals (12 atoms, 10 k-points, spin-polarised, light settings): 3.0 min on 4 vCPUs (Intel Xeon).", "HSE06 single point with band energies, with its SCF unconverged, 3 runs (12 atoms, 81 k-points, bands at 11 k-points, spin-polarised): 1.9 to 5.7 min each on 32 vCPUs (Intel Xeon), summing to 10 min.", "Together these used 46 vCPU-hours."]}}